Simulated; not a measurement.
{"formula": "SmAuSn", "space_group": "P6_3mc", "property": "surface energy and work function", "of": {"face": "(1 0 -1 2)", "terminations": ["Au, with Sn at 0.54 Å beneath it as cut", "Sn, with Sm2Au at 0.58 Å beneath it as cut"]}, "method": {"name": "r²SCAN on a slab", "program": "our DFT code", "known_error": "In our r²SCAN tests, work functions were 0.2 eV too low on average and up to 0.7 (37 faces of 16 crystals), and five elements' mean surface energies within 21% of measurement; compounds' are untested."}, "notes": ["The surface stress is rough: in our test on one face of a metal, it went from 0.8 to 1.9 N/m with the mesh and the thickness.", "The cut breaks 11.4 Sm–Au (3.03 to 3.66 Å), 11.4 Sm–Sn (3.21 to 3.43 Å), 7.6 Au–Sn (2.82 to 3.05 Å) and 3.8 Sm–Sm (3.79 Å) bonds per nm², for the two new faces together.", "The slab's two sides differ, so its energy and stress are their means, and any pair of numbers is in the order of the terminations.", "The slab is bare and stoichiometric. A learned potential (PET-OMat) chose its cut and starting positions, from which r²SCAN relaxed it, with its middle held. A reconstruction may have been missed, and no other thickness was tried.", "The values leave out spin–orbit coupling.", "The remaining notes are on the crystal's structure and ground state.", "A real form can lie above another if it is made at high pressure or temperature. DFT can also misrank two forms, as r²SCAN puts rutile above anatase, and hcp Co above bcc.", "Sm is calculated as trivalent, with its 4f electrons held in the core, so their moment and levels are left out. Its PAW file is pslibrary's, regenerated with an added f projector that was set by agreement with VASP.", "The ground state's values with spin–orbit coupling are our DFT code's without it, plus the changes that VASP finds in r²SCAN, since our DFT code can't add it with our PAW files that hold 4f electrons in the core."], "caution": "Some of these results are doubtful; see the notes after them.", "values": {"mean_surface_energy_J_per_m2": 1.05, "work_function_eV": [3.68, 4.01], "mean_tensile_surface_stress_averaged_over_directions_N_per_m": 1.1, "outer_atoms_move_out_from_slab_middle_A": [{"Au": -0.69}, {"Sn": 0.13}]}, "structure": {"cell": {"a": 4.712, "c": 7.588}, "sites": [["Sm", "2a", 0, 0, 0], ["Au", "2b", "1/3", "2/3", 0.1769], ["Sn", "2b", "1/3", "2/3", 0.775]], "relaxed_in": "r²SCAN", "starting_structure": "a calculated one from the Materials Project", "slab": {"atoms": 30, "thickness_A": 13.9, "surface_cell": {"a": 4.71, "b": 11.14, "gamma": 90.0}}}, "ground_state": {"method": "r²SCAN", "program": "our DFT code", "energy_above_hull_meV_per_atom": 34, "magnetic_order_without_4f_moments": "none"}, "notes_on_the_results": {"notes": ["Relaxing moves Au atoms by up to 1.1 Å, so the values are of a face that has rearranged, and may no longer end as it was cut.", "Another cut of this face gives 1.08 J/m², as the mean of its two sides.", "The remaining notes are on the crystal's structure and ground state.", "The crystal lies 34 meV per atom above another structure of this formula, one from the Materials Project in space group F-43m."]}, "run_times": {"this_property": ["The learned potential PET-OMat, first guess at the structure, which DFT may not use (6 atoms): 10 s on 4 vCPUs (AMD EPYC).", "The learned potential PET-OMat, screening and relaxations of candidate slabs, 3 runs (at most 112 atoms): from 34 s (1 face) to 2.6 min (12 faces) on 16 vCPUs (Intel Xeon), summing to 3.9 min.", "Our DFT code, r²SCAN relaxation in a fixed cell, 6 runs (cell with vacuum): from 27 s (12 atoms, 64 k-points, 4 steps) to 9.6 min (60 atoms, 16 k-points, 7 steps) on 16 vCPUs, summing to 16 min.", "Our DFT code, r²SCAN single point, 7 runs: from 31 s (12 atoms, 720 k-points) to 3.5 min (60 atoms, 30 k-points, cell with vacuum) on 16 vCPUs, summing to 12 min.", "Our DFT code, r²SCAN single point, 4 runs: from 29 s (6 atoms, 1,296 k-points) to 3.5 min (6 atoms, 1,536 k-points) on 4 vCPUs (Intel Xeon), summing to 8.1 min.", "Together these used 9.1 vCPU-hours.", "These runs were for 6 cuts of its faces together."]}}